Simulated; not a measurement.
{"formula": "Cs2Tl2CaCl6", "space_group": "C2/m", "property": "orbital make-up of the electronic states", "method": {"name": "r²SCAN+rVV10, with Löwdin's projections of the states", "program": "our DFT code", "known_error": "In our tests on 61 crystals, our DFT code and VASP agreed within 0.05 eV on a centre and 1 point on a share nine times in ten, but another choice of orbitals often changes a share by 10 to 60% of itself, and typically moves a centre by 0.1 eV, or by 0.3 for an early metal's d and 0.7 for a metal's p."}, "notes": ["Our DFT code projects the states on free atoms' orbitals, made orthogonal by Löwdin's method, and our own script averages over energy, so counts and shares are approximate.", "A shell's centre is the mean energy of the middle 80% of its filled states, over all its element's atoms, and its marks are the means around their 10% and 90% points. Its count includes its share of the bonds, so a formally empty shell has one too.", "Energies are from the valence-band top, and states are counted down to −17 eV. A shell may have gaps between its marks, so its centre is a mean and needn't be a level. Weight in a distant band can pull a mark far out, and the centre too.", "The shares of the highest filled and the lowest empty state are means over any states that are degenerate with them. Those within 0.3 eV can differ, since a flatter band nearby can outweigh that state.", "The rest of the states lies in shells that aren't named, such as most elements' outer s, or in no orbital, as between the atoms. Most metals' empty p shells aren't projected on, so their neighbours' counts and shares take in part of that weight.", "The empty d shell of Ca is projected on for the shares, and not for the counts.", "The empty d shell of Cs isn't projected on, so the other atoms' shares take in part of that weight.", "The d shell of Ca is wide enough to take in part of the neighbours' states, so its weight in the filled states can be too high.", "These states are calculated without spin–orbit coupling, which would split Cs 5p and Tl 6p.", "The remaining notes are on the crystal's structure and ground state.", "Without spin–orbit coupling, the gap in r²SCAN+rVV10 of a halide of Tl or Pb is typically about 10% too narrow.", "With spin–orbit coupling a gap in r²SCAN+rVV10 is usually too narrow, so it needn't be nearer the real one than the gap without."], "values": {"filled_shells": {"Cs 5p": {"electrons_per_atom": 6.0, "centre_eV": -6.71, "lower_mark_eV": -6.9, "upper_mark_eV": -6.3}, "Tl 6s": {"electrons_per_atom": 1.9, "centre_eV": -3.06, "lower_mark_eV": -4.2, "upper_mark_eV": -0.2}, "Tl 6p": {"electrons_per_atom": 0.8, "centre_eV": null, "lower_mark_eV": null, "upper_mark_eV": -1.2}, "Cl 3p": {"electrons_per_atom": 5.7, "centre_eV": -1.44, "lower_mark_eV": -2.5, "upper_mark_eV": -0.7}}, "shares_within_0.3_eV_of_the_valence_band_top_percent": {"Cl 3p": 67, "Tl 6s": 28, "Tl 6p": 2, "Ca 3d": 1, "the rest": 2}, "shares_within_0.3_eV_of_the_conduction_band_bottom_percent": {"Tl 6p": 75, "Cl 3p": 5, "Ca 3d": 1, "the rest": 18}, "shares_of_the_highest_filled_state_percent": {"Cl 3p": 70, "Tl 6s": 27, "Tl 6p": 2, "the rest": 1}, "shares_of_the_lowest_empty_state_percent": {"Tl 6p": 66, "Cl 3p": 3, "Ca 3d": 1, "the rest": 30}}, "structure": {"cell": {"a": 8.622, "b": 13.536, "c": 7.108, "beta": 111.61}, "sites": [["Cs", "4g", 0, 0.3483, 0], ["Tl", "4h", 0, 0.1805, 0.5], ["Ca", "2a", 0, 0, 0], ["Cl", "4i", 0.1741, 0, 0.7472], ["Cl", "8j", 0.211, 0.144, 0.2307]], "relaxed_in": "r²SCAN+rVV10", "starting_structure": "a calculated one from the Alexandria database"}, "ground_state": {"method": "r²SCAN+rVV10", "program": "our DFT code", "energy_above_hull_meV_per_atom": 76, "magnetic_order": "none"}, "notes_on_the_results": {"notes": ["Part of Tl 6p lies far down, among the s bands, which pull its lower mark down to −13.7 eV, and can pull its centre too, which comes out at −4.08 eV, so neither is given as a value.", "The highest energy at which Cs 5p holds most of the states is −6.47 eV, and the next band begins 2.20 eV above that."]}, "run_times": {"this_property": ["Our DFT code, r²SCAN+rVV10 single point with density of states, 2 runs (11 atoms, 4×4×4 k-mesh, 576-point k-mesh for the density of states): 48 to 60 s each on 16 vCPUs (Intel Xeon).", "Of these, the runs added for the analysis of the shells (methods run: r²SCAN+rVV10) used 13 vCPU-minutes.", "Of these, the runs added for the analysis of the band edges (methods run: r²SCAN+rVV10) used 16 vCPU-minutes.", "A calculation may also rest on runs that weren't added for it."]}}